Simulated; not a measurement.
{"fragment": "CH2", "formula": "CH2", "covered_by": "CH3*, 8 in the cell, or 7.5 a nm²", "face": "Rh(211)", "about": "Part of a network of reactions for the thermal atomic layer deposition of Rh on itself. The slab was cut from the crystal at rev-vdW-DF2's lattice (a = 3.811 Å), and is 8.4 Å thick, with its lowest 50% of atoms held. It has (111) terraces three atoms wide, between (100) steps. In rev-vdW-DF2's tests of this slab with Cl, CO and an adatom, a finer k-mesh than the energies' moved an energy of adsorption by up to 0.02 eV (1.3%), a wider cell (where the site was the same) by 0.006 eV (0.4%), and more held layers by 0.03 eV (1.7%), where the percentages are of those energies' mean size. The clean slab has no moment in rev-vdW-DF2, but r²SCAN+rVV10 has a magnetic state that is 2 meV an atom lower, which isn't used.", "method": "Plane-wave PAW DFT in our DFT code. rev-vdW-DF2 made the structures and vibrations, from starts that learned potentials proposed, and r²SCAN+rVV10, optB88-vdW and RPBE are single points on those structures. optB88-vdW is close kin to rev-vdW-DF2, so their agreement shows little. RPBE has no dispersion, so it binds large fragments too weakly, to the slab and to each other. A star marks what is adsorbed. Energies are electronic, with no zero-point energy unless they say so. PET-MAD ran with D3 dispersion. The slab is Rh72, with its lowest 36 atoms held, in a cell of 1.07 nm² by 25 Å, with a dipole correction. Its k-mesh is 2×2 shifted for structures and 3×3 for energies, which are extrapolated from a Gaussian smearing of 0.2 eV. Each energy had a search for lower electronic states. rev-vdW-DF2's also tested for a magnet, and the other methods have spin only where it found one. In a bond or a structure the slab's atoms are marked (s) and the layer's (l), and z is from the slab's highest atom under the layer alone. Atoms count as bonded within 1.22 times the sum of their covalent radii plus 0.1 Å, and hollows of different stacking aren't told apart. Wavenumbers are with the slab held still, so by the reduced mass the stretch of a bond to one of its atoms is too low, by up to about half where that atom is much the lighter. The layer is held still too, so the stretch of a heavy atom's bond to one of its light atoms can be several times too low. The layer's copies are spectators, and whatever the equation names is added to them. Every structure has that same count, which stay whole on the slab but are arranged anew, and its energy is taken against the layer alone, as its own search arranged it, which needn't be the lowest way. What is added can squeeze the spectators into the rest of a small cell, which can cost more than on a wide face at this coverage. Only a metal atom that is added, bare or in a complex, may bond to spectators, and not if one of its ligands is their like. Any other bond to one counts as another species, and so as another step. Whether such a layer would form, or last at a process's temperature, isn't tested here.", "the_layer_alone_in_rev-vdW-DF2": {"copies_by_their_bonds": {"C to 1 Rh": 6, "C to 2 Rh; H to 1 Rh": 2}}, "known_errors": ["Against 9 binding energies of H, O and small molecules on Ru, Rh and Ir, derived from measurements, the mean absolute error was 0.33 eV (29% of the mean size) in rev-vdW-DF2, 0.49 (43%) in r²SCAN+rVV10, 0.33 (29%) in optB88-vdW and 0.29 (25%) in RPBE. In rev-vdW-DF2, all of them were too strong. RPBE's error is mostly that of NH₃ and two alkanes, which it binds too weakly or not at all. In rev-vdW-DF2, 7 differences between them of over 0.2 eV (0.61 on average) were 25% off, and 100% had the right sign. So rev-vdW-DF2 missed our pass mark (0.2 eV and 25%, with differences under 50% off and 85% right in sign). Trends between faces are barely tested. No measured case had a halogen, a precursor or a large ligand, or was on Mo or a compound.", "That check is of clean faces. Among spectators only two values were checked, water's binding among O on Ru and CO's barrier to burning among O on Rh (with 0.44 of a layer, against the measured 0.5), and the mean absolute error was 0.18 eV (20% of the mean size) in rev-vdW-DF2, 0.33 (37%) in r²SCAN+rVV10, 0.18 (21%) in optB88-vdW and 0.27 (30%) in RPBE. These are too few for a pass.", "A lower arrangement may exist. A fragment that is no step's reactant has seldom had such a start.", "Of 161 random states and tops on covered faces, a search twice as long from another seed found one lower by over 0.1 eV for 29 (18%), by 1.12 eV at most, and only a higher one for 25. It found one for 1 of the 2 that had none.", "In 14 random cases with no spin in the narrower cells, VASP's r²SCAN+rVV10 gave the saddles' heights over their two ends within 0.008 eV of this program's on average (1.0% of their mean size), and 0.04 eV at worst."], "search": "The learned potential PET-MAD relaxed 68 starts, and then 32 changes to the lowest. Some were set aside, as a spectator broke up (17 starts). Another learned potential relaxed the lowest again. DFT relaxed 5 of the proposed structures.", "reaction": "CH4(g) → CH2* + H2(g)", "its_energy_eV": {"covered": {"rev-vdW-DF2": 1.26, "r²SCAN+rVV10": 1.27, "optB88-vdW": 1.28, "RPBE": 1.96, "range": "0.70 eV, 49% of their mean size (0.02 eV without RPBE)", "signs": "agree"}, "clean": {"rev-vdW-DF2": 0.52, "r²SCAN+rVV10": 0.52, "optB88-vdW": 0.52, "RPBE": 0.89}}, "rise_from_the_clean_face_eV": {"rev-vdW-DF2": 0.74, "r²SCAN+rVV10": 0.75, "optB88-vdW": 0.76, "RPBE": 1.07, "range": "0.33 eV, 40% of their mean size (0.02 eV without RPBE)", "signs": "agree"}, "in_rev-vdW-DF2": {"bonded": "C to 2 Rh", "bonded_on_the_clean_face": "C to 2 Rh", "bonds_to_the_slab_Å": {"C1–Rh(s)": [2.01, 2.01]}, "own_bonds_Å": {"C1–H2": 1.1, "C1–H3": 1.1}, "bader_charge_e": -0.18, "bader_charges_e": {"C1": -0.23, "H2": 0.01, "H3": 0.04}, "work_function_eV": {"the_layer_alone": 4.63, "with_it": 4.61}, "wavenumbers_cm-1": "194 471 567 625 706 941 1318 2929 3038", "to_the_nearest_spectators_Å": ["H2–H(l) 2.10", "H3–C(l) 2.43", "H3–H(l) 2.72"], "structure_Å": "C1 0.00 0.00 1.46; H2 -0.36 -0.47 2.39; H3 0.66 0.85 1.68; Rh(s) 0.71 -1.28 0.08; Rh(s) -1.41 0.41 0.09; H(l) -1.82 -1.93 1.97; C(l) 2.55 2.35 1.37; H(l) -0.53 3.28 1.41"}, "doubts": ["Some of these results are doubtful; see the notes after them."], "notes_on_the_results": {"doubts": ["In rev-vdW-DF2 1 of 5 starts of CH2* didn't stay as they were. The lowest of those became CH* + H*, 0.37 eV below the given state, which may be short-lived."]}, "run_times": ["a search for a fragment's layers with the learned potential PET-MAD (136 atoms): 6,248 s on 16 vCPUs (AMD EPYC).", "anneals by molecular dynamics, and relaxations with a learned potential, and not DFT (104 atoms): 113 s on one shared H100.", "relaxations with a learned potential, and not DFT, 2 runs (104 to 107 atoms): 2 to 9 s each on one shared H100.", "rev-vdW-DF2 relaxation of a slab in our DFT code, 9 runs (104 to 107 atoms): 213 to 421 s each on 16 vCPUs (AMD EPYC, Intel Xeon).", "rev-vdW-DF2 single point on a slab in our DFT code, with a search for lower electronic states, 3 runs (104 to 107 atoms): 39 to 665 s each on 16 vCPUs (AMD EPYC).", "a search for a fragment's poses with the learned potential PET-MAD (75 atoms): 116 s on 16 vCPUs (AMD EPYC).", "a search for a fragment's poses among spectators with the learned potential PET-MAD (107 atoms): 471 s on 16 vCPUs (Intel Xeon).", "r²SCAN+rVV10 single point on a slab in our DFT code, with a search for lower electronic states, 2 runs (104 to 107 atoms): 155 to 203 s each on 16 vCPUs (AMD EPYC).", "optB88-vdW single point on a slab in our DFT code, with a search for lower electronic states, 2 runs (104 to 107 atoms): 70 to 80 s each on 16 vCPUs (AMD EPYC).", "RPBE single point on a slab in our DFT code, with a search for lower electronic states, 2 runs (104 to 107 atoms): 59 to 148 s each on 16 vCPUs (AMD EPYC, Intel Xeon).", "rev-vdW-DF2 force constants of an adsorbate by finite differences in our DFT code (107 atoms): 381 s on 16 vCPUs (AMD EPYC)."]}